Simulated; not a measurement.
{"formula": "RbPb2NpBr8", "space_group": "P2/m", "property": "effective masses", "method": {"name": "r²SCAN+rVV10 without spin–orbit coupling or phonons, as the bare bands' conductivity masses, averaged over each edge's carriers at 300 K", "program": "The DFT code and BoltzTraP2 26.3.1"}, "notes": ["A carrier's mass is the harmonic mean over directions.", "The distance to the next band is the least at one k-point, among the states within 0.1 eV of the edge.", "A density-of-states mass is that of one band with both spins which would hold as many carriers.", "The moments are held in their order, which a real crystal may have lost at 300 K. Another order, even of nearly the same energy, can halve or double a heavy mass.", "Values are capped at 50 mₑ. A heavier mass is only rough, and the interpolation's noise can make it far too light.", "In reality an actinide's 5f bands are much changed by spin–orbit coupling and by correlation, which are left out, so the figures for any edge that is made of them are only a rough guide.", "Coordinates of k are in the reciprocal axes of the conventional cell.", "The remaining notes are on the crystal's structure and ground state.", "A partly filled 5f shell has several states in r²SCAN, and a calculation can end in one that is up to 0.1 eV per atom above the lowest, with another gap and another ranking of the magnetic orders.", "The ground state's moments on neptunium are the spins alone, without the orbital moments that spin–orbit coupling brings. The real moments on neptunium, and their order, may be quite different, or they may vanish.", "r²SCAN puts the filled 5f levels of neptunium too high and the empty ones too low, so the real gap may be much wider than r²SCAN's, as it was by 1.5 to 2 eV in our tests of three dioxides.", "With spin–orbit coupling a gap in r²SCAN+rVV10 is usually too narrow, so it needn't be nearer the real one than the gap without.", "r²SCAN+rVV10 can choose the wrong magnetic order, or give one to a crystal that really has none."], "caution": "Some of these results are doubtful; see the notes after them.", "structure": {"cell": {"a": 6.949, "b": 9.227, "c": 7.031, "beta": 90.71}, "sites": [["Rb", "1a", 0, 0, 0], ["Pb", "2l", 0.5, 0.2477, 0.5], ["Np", "1b", 0, 0.5, 0], ["Br", "2m", 0.2566, 0, 0.6094], ["Br", "2n", 0.2351, 0.5, 0.6573], ["Br", "4o", 0.2612, 0.2812, 0.1408]], "relaxed_in": "r²SCAN+rVV10", "starting_structure": "a calculated one from the Alexandria database"}, "values": {"electron_mass_mₑ": 17, "electron_masses_by_direction_mₑ": {"along b": 10, "along [101]": 24, "along [10−1]": 32}, "electron_density_of_states_mass_mₑ": 5.7, "effective_density_of_conduction_states_at_300_K_per_cm3": 3.4e+20, "conduction_bottom_at": "near k = (0.22, 0, −0.11)", "distance_to_the_next_conduction_band_of_its_spin_eV": 0.02, "distance_to_the_conduction_bottom_of_the_other_spin_eV": 0.11, "hole_mass_mₑ": 13, "hole_masses_by_direction_mₑ": {"at 8° from [101]": 5.8, "at 8° from [10−1]": 18, "along b": "over 50"}, "hole_density_of_states_mass_mₑ": 9.9, "effective_density_of_valence_states_at_300_K_per_cm3": 7.8e+20, "valence_top_at": "near k = (0.22, 0.39, 0.17)", "distance_to_the_next_valence_band_of_its_spin_eV": 0.04, "distance_to_the_valence_top_of_the_other_spin_eV": 1.4}, "ground_state": {"method": "r²SCAN+rVV10", "program": "dft", "energy_above_hull_meV_per_atom": 88, "magnetic_order": "ferromagnetic", "kind_of_order_is_decided_in_this_method": false}, "notes_on_the_results": {"notes": ["Holes, whose edge lies at a point near k = (0.22, 0.39, 0.17): 5.79 mₑ at 8° from [101], 18.1 at 8° from [10−1] and 840 along b, with a harmonic mean of 13.1. Their density-of-states mass, that of one band with both spins which would hold as many carriers as all their valleys do, is 9.89 mₑ. At the edge's own wavevector, the next band of its spin lies 0.15 eV lower. Among the states within 0.1 eV of the edge, that vertical distance falls to about 0.04 eV. The other spin's edge lies about 1.40 eV lower.", "HSE06 puts the conduction bottom at zone-boundary point k = (0.5, 0, 0), so the electrons' masses may differ from these.", "HSE06 puts the valence top at zone-boundary point k = (0.5, 0.5, 0), so the holes' masses may differ from these.", "The remaining notes are on the crystal's structure and ground state.", "The magnetic order is undecided, since the lowest states are too close to rank with confidence."], "on_the_method": {"known_error": "We have no test on magnets or on bands as narrow as its electrons' and holes', whose masses depend strongly on the functional, and whose real carriers often hop as small polarons."}}, "run_times": {"this_property": ["r²SCAN+rVV10 single point with band energies, 7 runs (12 atoms, 96 k-points, spin-polarised): from 4.0 min (bands at 40 k-points) to 6.5 min (bands at 320 k-points) on 16 vCPUs (Intel Xeon), summing to 34 min.", "BoltzTraP2, band interpolation and Boltzmann transport (12 atoms, 10 bands, 509 irreducible k-points): 12 s on 4 vCPUs (AMD EPYC).", "Together these used 9.1 vCPU-hours."]}}